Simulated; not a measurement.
{"formula": "CsKO", "space_group": "R3m", "property": "orbital make-up of the electronic states", "method": {"name": "r²SCAN+rVV10, with Löwdin's projections of the states", "program": "our DFT code", "known_error": "In our tests on 61 crystals, our DFT code and VASP agreed within 0.05 eV on a centre and 1 point on a share nine times in ten, but another choice of orbitals often changes a share by 10 to 60% of itself, and typically moves a centre by 0.1 eV, or by 0.3 for an early metal's d and 0.7 for a metal's p."}, "notes": ["Our DFT code projects the states on free atoms' orbitals, made orthogonal by Löwdin's method, and our own script averages over energy, so counts and shares are approximate.", "A shell's centre is the mean energy of the middle 80% of its filled states, over all its element's atoms, and its marks are the means around their 10% and 90% points. Its count includes its share of the bonds, so a formally empty shell has one too.", "What a shell has below the lowest energy that is counted, as in the 2s bands of N, O and F, is left out, so its count can be short.", "Energies are from the valence-band top, and states are counted down to −12 eV, or −17 for Cs 5p and K 3p. A shell may have gaps between its marks, so its centre is a mean and needn't be a level. Weight in a distant band can pull a mark far out, and the centre too.", "The shares of the highest filled and the lowest empty state are means over any states that are degenerate with them. Those within 0.3 eV can differ, since a flatter band nearby can outweigh that state.", "The empty d shell of Cs isn't projected on, so the other atoms' shares take in part of that weight.", "These states are calculated without spin–orbit coupling, which would split Cs 5p.", "The remaining notes are on the crystal's structure and ground state.", "The gap in r²SCAN+rVV10 is typically 20 to 30% too narrow, by our tests."], "caution": "Some of these results are doubtful; see the notes after them.", "structure": {"cell": {"a": 4.223, "c": 15.667}, "sites": [["Cs", "3a", 0, 0, 0], ["K", "3a", 0, 0, 0.4918], ["O", "3a", 0, 0, 0.7614]], "relaxed_in": "r²SCAN+rVV10", "starting_structure": "a calculated one from the Open Quantum Materials Database"}, "values": {"filled_shells": {"Cs 5p": {"electrons_per_atom": 5.9, "centre_eV": -8.54, "lower_mark_eV": -8.9, "upper_mark_eV": -8.3}, "K 3p": {"electrons_per_atom": 6.0, "centre_eV": -13.49, "lower_mark_eV": -13.8, "upper_mark_eV": -13.2}, "O 2p": {"electrons_per_atom": 5.4, "centre_eV": -0.34, "lower_mark_eV": -0.7, "upper_mark_eV": -0.1}}, "shares_within_0.3_eV_of_the_valence_band_top_percent": {"O 2p": 91, "the rest": 9}, "shares_within_0.3_eV_of_the_conduction_band_bottom_percent": {"O 2p": 3, "the rest": 97}, "shares_of_the_highest_filled_state_percent": {"O 2p": 93, "the rest": 7}, "shares_of_the_lowest_empty_state_percent": {"the rest": 100}}, "ground_state": {"method": "r²SCAN+rVV10", "program": "our DFT code", "energy_above_hull_meV_per_atom": 46, "magnetic_order": "none"}, "notes_on_the_results": {"notes": ["The highest energy at which Cs 5p holds most of the states is −8.11 eV, and the next band begins 7.20 eV above that. The highest energy at which K 3p holds most of the states is −13.16 eV, and the next band begins 4.15 eV above that.", "The rest of the states lies in shells that aren't named, such as most elements' outer s, or in no orbital, as between the atoms. At the conduction-band bottom it is so large that the named shells are a poor description. Most metals' empty p shells aren't projected on, so their neighbours' counts and shares take in part of that weight.", "The remaining notes are on the crystal's structure and ground state.", "The crystal's strongest bonds, judged by their lengths, formed layers before its relaxation, and now form a three-dimensional network.", "An estimate puts this formula's other structure higher. It rests on a stored DFT result in our DFT code's r²SCAN, shifted by a fit to the scale of our DFT code's r²SCAN+rVV10. Only the shift depends on a structure that a learned potential relaxed."]}, "run_times": {"this_property": ["Our DFT code, r²SCAN+rVV10 single point with density of states (3 atoms, 7×7×7 k-mesh, 16×16×16 k-mesh for the density of states): 42 s on 4 vCPUs (Intel Xeon)."]}}